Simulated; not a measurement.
{"formula": "IrF4", "space_group": "Cmce", "property": "Bader charges", "method": {"name": "r²SCAN+rVV10, with Bader's analysis of the density", "program": "our DFT code", "known_error": "In our tests on over 100 crystals, our DFT code's and VASP's mean charges of an element differed by 0.01 e in the median, and by about 0.3 e at most, in perchlorates, where our DFT code's match a calculation with all the electrons."}, "notes": ["A Bader charge is not an oxidation state: in a salt it's usually smaller, and in an alloy it also counts how the atoms share the space.", "Our own script averages the atoms' charges, and gives any maximum of the density on a bond between two like atoms of a non-metal or metalloid to those atoms.", "The values leave out spin–orbit coupling.", "The remaining notes are on the crystal's structure and ground state.", "Without a U, the gap in r²SCAN+rVV10 of a compound with moments on an open d shell can be several times too narrow.", "The magnetic orders were compared without spin–orbit coupling, which is strong on Ir, and can change which is lowest.", "r²SCAN+rVV10 can choose the wrong magnetic order, or give one to a crystal that really has none."], "caution": "The crystal's structure or ground state is in some doubt; see the notes after the results.", "structure": {"cell": {"a": 5.484, "b": 9.45, "c": 4.682}, "sites": [["Ir", "4a", 0, 0, 0], ["F", "8e", 0.25, 0.0882, 0.25], ["F", "8f", 0, 0.1559, 0.7499]], "relaxed_in": "r²SCAN+rVV10", "starting_structure": "a calculated one from the Alexandria database"}, "values": {"mean_charges_e": {"Ir": 2.17, "F": -0.54}, "mean_basin_volumes_Å3": {"Ir": 12.0, "F": 12.2}}, "ground_state": {"method": "r²SCAN+rVV10", "program": "our DFT code", "energy_above_hull_meV_per_atom": 43, "magnetic_order": "ferromagnetic", "kind_of_order_is_decided_in_this_method": false}, "notes_on_the_results": {"notes": ["The remaining notes are on the crystal's structure and ground state.", "The crystal lies 43 meV per atom above another structure of this formula, one from the Materials Project in space group Fdd2.", "The magnetic order is undecided, since an order that lay near or below parallel spins in rougher runs has no final run on this structure.", "A distortion to a lower symmetry strains the crystal by up to 0.4% and shifts atoms by up to 0.09 Å, which is averaged out in the structure that is given."]}, "run_times": {"this_property": ["Our DFT code, r²SCAN+rVV10 single point with Bader charges (20 atoms, 192 k-points, spin-polarised): 1.7 min on 16 vCPUs (Intel Xeon)."]}}